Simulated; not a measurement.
{"formula": "Ca2MoO4", "space_group": "Pbca", "property": "refractive index and optical absorption", "method": {"name": "r²SCAN+U by independent particles, moved to HSE06's gap, without excitons, local fields, phonons or spin–orbit coupling", "program": "dft", "known_error": "We have no test on magnets, and in our tests on 54 other crystals with direct gaps over 1.2 eV, it missed the refractive index measured below the gap by 3% on average."}, "notes": ["Those differ slightly, which adds to the error of any difference between the runs, and can by itself fail a check.", "In a magnet one shift for all transitions is crude, and those within an ion's own shell, which colour many such crystals, are missing.", "The onsets share the error of HSE06's gap. In our one test on a magnet of a 4d or 5d metal HSE06's gap was about 2 eV wider than the measured one, and in 44 magnetic insulators of 3d metals it missed by 0.7 eV on average.", "Coordinates of k are in the reciprocal axes of the conventional cell.", "The remaining notes are on the crystal's structure and ground state.", "The gap in r²SCAN+U may be too narrow, but a U on Mo or W can also open a gap in a crystal that is really a metal.", "r²SCAN+U can choose the wrong magnetic order, or give one to a crystal that really has none."], "caution": "Some of these results are doubtful; see the notes after them.", "values": {"refractive_index_at_long_wavelengths": 2.13, "electronic_permittivity": 4.54, "refractive_index_at_589_nm": 2.22, "refractive_index_at_589_nm_by_polarisation": {"along a": 2.22, "along b": 2.26, "along c": 2.18}, "birefringence_at_long_wavelengths": 0.052, "birefringence_at_589_nm": 0.078, "abbe_number": null, "onset_of_direct_absorption_at_1_per_μm_eV": 1.99, "onset_above_band_gap_eV": 0.22, "onset_of_direct_absorption_at_10_per_μm_eV": 3.01, "direct_absorption_at_589_nm_per_μm": 2.5, "efficiency_of_an_ideal_solar_cell_0.5_μm_thick_by_direct_absorption_percent": 13.3}, "structure": {"cell": {"a": 5.575, "b": 5.692, "c": 11.647}, "sites": [["Ca", "8c", 0.0089, 0.0553, 0.35], ["Mo", "4a", 0, 0, 0], ["O", "8c", 0.0875, 0.0356, 0.8334], ["O", "8c", 0.1971, 0.2103, 0.5333]], "relaxed_in": "r²SCAN+U (U = 2.7 eV on Mo)", "starting_structure": "a calculated one from the Alexandria database"}, "ground_state": {"method": "r²SCAN+U", "program": "dft", "energy_above_hull_meV_per_atom": 22, "magnetic_order": "antiferromagnetic"}, "notes_on_the_results": {"notes": ["Every transition is moved up by 0.22 eV, which makes the least direct gap 1.82 eV, as in HSE06. The band gap in HSE06 is 1.77 eV, and without phonons nothing is absorbed between the two.", "The transition across r²SCAN+U's least direct gap, at the zone-boundary point k = (0.5, 0.5, 0), is forbidden or nearly so: its Kane energy 2|p|²/m is under 0.01 eV. The first transition at that point whose mean Kane energy is 1 eV or more lies 2.30 eV higher.", "Some polarisation reaches 1 per μm at 1.98 eV, and at 2.07 eV all of them do, a spread of 0.10 eV. By axis, it is first reached at 2.07 eV along a, 1.98 eV along b and 1.98 eV along c.", "Up to 9 eV, the mean ε₂, smoothed, has 6 peaks, of which the lowest in energy and the most prominent are 0.34 at 2.1 eV, 1.2 at 3.1 eV, 3.6 at 4.2 eV and 5.4 at 8.3 eV.", "Light of 589 nm lies above the direct gap, so the index there is the real part of a complex one, which we haven't tested and which can change fast with the wavelength. The mean index rises by 0.0255 from 656 to 486 nm, for an Abbe number of 47.7, which doesn't count, since the crystal absorbs at or near those wavelengths.", "Sunlight (AM1.5G) offers 20.3 mA/cm² above the band gap of 1.77 eV, of which a film 500 nm thick on a mirror, with no reflection at its front, absorbs 9.9. With only the radiative loss of a perfect absorber with that gap, a film's efficiency would be 13.3%.", "HSE06 can hold up moments and open a false gap in a compound of a 4d or 5d metal that is really a metal, as many ruthenates and molybdates are."]}, "run_times": {"this_property": ["HSE06 single point with band energies (28 atoms, 18 k-points, bands at 8 k-points, spin-polarised): 2.0 min on 16 vCPUs (AMD EPYC).", "PBEsol+U single point, 2 runs (28 atoms, 8 k-points, spin-polarised): 16 to 24 s each on 4 vCPUs.", "PBEsol+U search for the lowest filling of the orbitals (28 atoms, 8 k-points, spin-polarised, light settings): 89 s on 4 vCPUs (AMD EPYC).", "HSE06 single point with band energies (28 atoms, 18 k-points, bands at 8 k-points, spin-polarised): 8.3 min on 16 vCPUs (AMD EPYC).", "r²SCAN+U single point with independent-particle optics, 2 runs (28 atoms, 100 k-points, spin-polarised): 71 s (1 k-point for the optics, 100 empty bands) and 28 min (141 empty bands) on 16 vCPUs (AMD EPYC).", "Together these used 11 vCPU-hours."]}}